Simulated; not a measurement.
{"formula": "Ga2GeBr6Cl2", "space_group": "P-3", "property": "effective masses", "method": {"name": "r²SCAN+rVV10 without spin–orbit coupling or phonons, as the bare bands' conductivity masses, averaged over each edge's carriers at 300 K", "program": "The DFT code and BoltzTraP2 26.3.1", "known_error": "In our tests against HSE06 with spin–orbit coupling, r²SCAN's mean masses were 8% off for the electrons of 12 semiconductors and 13% off for the holes of nine, which were mostly too light."}, "notes": ["A carrier's mass is the harmonic mean over directions.", "The distance to the next band is the least at one k-point, among the states within 0.1 eV of the edge.", "Coordinates of k are in the reciprocal axes of the conventional cell.", "The remaining notes are on the crystal's structure and ground state.", "The gap of a halide in r²SCAN+rVV10 is typically 25 to 35% too narrow, by our tests."], "values": {"electron_mass_mₑ": 0.54, "electron_masses_by_direction_mₑ": {"in the ab plane": 0.44, "along c": 1.0}, "electron_density_of_states_mass_mₑ": 0.55, "effective_density_of_conduction_states_at_300_K_per_cm3": 1e+19, "conduction_bottom_at": "A", "distance_to_the_next_conduction_band_eV": 0.76, "hole_mass_mₑ": 2.8, "hole_masses_by_direction_mₑ": {"in the ab plane": 3.1, "along c": 2.4}, "hole_density_of_states_mass_mₑ": 7.9, "effective_density_of_valence_states_at_300_K_per_cm3": 5.6e+20, "valence_top_at": "near k = (0.22, −0.19, 0.47)", "distance_to_the_next_valence_band_eV": 0.52}, "structure": {"cell": {"a": 6.652, "c": 9.279}, "sites": [["Ga", "2d", "1/3", "2/3", 0.2659], ["Ge", "1a", 0, 0, 0], ["Br", "6g", -0.0069, 0.3388, 0.1773], ["Cl", "2d", "1/3", "2/3", 0.4949]], "relaxed_in": "r²SCAN+rVV10", "starting_structure": "a calculated one from the Alexandria database"}, "ground_state": {"method": "r²SCAN+rVV10", "program": "dft", "energy_above_hull_meV_per_atom": 38, "magnetic_order": "none"}, "run_times": {"this_property": ["r²SCAN+rVV10 single point with band energies, 5 runs (11 atoms, 24 k-points): from 6 s (bands at 38 k-points) to 26 s (bands at 268 k-points) on 16 vCPUs, summing to 87 s.", "r²SCAN+rVV10 single point with band energies (11 atoms, 24 k-points, bands at 1 k-point): 8 s on 4 vCPUs (Intel Xeon).", "BoltzTraP2, band interpolation and Boltzmann transport (11 atoms, 3 bands, 536 irreducible k-points): 4 s on 4 vCPUs (AMD EPYC).", "Together these used 24 vCPU-minutes."]}}